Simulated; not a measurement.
{"formula": "PH4I", "space_group": "P4/nmm", "property": "electric field gradients and quadrupole couplings", "method": {"name": "r²SCAN+rVV10", "program": "dft", "known_error": "In our tests on 74 crystals, 83 quadrupole couplings of various elements lay typically 10% from the measured ones, and within 25% four times in five, though small ones can be far off."}, "notes": ["The gradients are for atoms at rest. Vzz is the tensor's principal value of largest size. A coupling is the size of eQVzz/h, for the isotope's tabulated quadrupole moment Q (Stone, IAEA, INDC(NDS)-0833, 2021).", "Spin–orbit coupling is left out, which can move the gradients at and beside I. In our tests it moved some heavy elements' by next to nothing, and Bi's in Bi₂Se₃ by over half.", "Our tests had no ²H.", "The remaining notes are on the crystal's structure and ground state.", "In a crystal of molecules, the gap in r²SCAN+rVV10 was typically 35 to 45% narrower than by G₀W₀ in our tests.", "With spin–orbit coupling a gap in r²SCAN+rVV10 is usually too narrow, so it needn't be nearer the real one than the gap without."], "structure": {"origin_choice": 2, "cell": {"a": 6.248, "c": 4.628}, "sites": [["P", "2a", 0.75, 0.25, 0], ["H", "8i", 0.25, 0.5674, 0.178], ["I", "2c", 0.25, 0.25, 0.6089]], "relaxed_in": "r²SCAN+rVV10", "starting_structure": "a calculated one from the Materials Project"}, "values": {"sites": {"P": {"Vzz_1e21_V_per_m2": -0.2, "asymmetry": 0.0}, "H": {"Vzz_1e21_V_per_m2": 1.57, "asymmetry": 0.01, "isotope": "2H", "quadrupole_coupling_size_MHz": 0.109, "highest_NQR_line_MHz": 0.082}, "I": {"Vzz_1e21_V_per_m2": 1.31, "asymmetry": 0.0, "Vzz_axis": "along c", "isotope": "127I", "quadrupole_coupling_size_MHz": 21.8, "highest_NQR_line_MHz": 6.53}}}, "ground_state": {"method": "r²SCAN+rVV10", "program": "dft", "energy_above_hull_meV_per_atom": 0, "magnetic_order": "none"}, "notes_on_the_results": {"notes": ["By Löwdin's projections, I's p orbital along the axis of Vzz holds 1.87 electrons, and the two across it 1.89 each on average. These counts move charge from anions to cations, so they compare only between sites with like neighbours, and to about 0.03 electron. In our tests an imbalance of under 0.2 electron followed the gradient poorly."]}, "run_times": {"this_property": ["r²SCAN+rVV10 single point with electric field gradients (12 atoms, 200 k-points): 8 s on 4 vCPUs (AMD EPYC).", "r²SCAN+rVV10 single point (12 atoms, 200 k-points): 8 s on 4 vCPUs (AMD EPYC).", "Together these used 64 vCPU-seconds."]}}